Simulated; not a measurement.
{"formula": "CsCoOsP2", "space_group": "I-4m2", "property": "optical response and colour of a metal", "method": {"name": "r²SCAN", "program": "dft", "known_error": "In our tests on 21 metals, its reflectance near 633 nm missed the measured one by 4 percentage points in the median, but by 19 to 28 in copper, TiN and AuAl₂, and in an earlier test by 38 in VN."}, "notes": ["The spectrum is that of independent particles, without local fields or spin–orbit coupling. The free electrons' damping isn't calculated, but taken as 0.1 eV. The transitions between bands are smeared by 0.1 eV, and their lifetimes, which would smooth peaks and dips, are left out.", "A reflectance is a flat surface's at normal incidence, and the colour is that of its mirror reflection in daylight. They and ε are means over polarisations. The film is free-standing and has that mean ε, and the sunlight is AM1.5G. The sphere is far smaller than the wavelength, and a value for a range is a mean over photon energy.", "The lowest plasmon is taken as the first energy at which ε₁ rises through zero with an ε₂ under 2, or under 5 if that zero is sharp. The strongest peak of energy loss can lie far higher. Over 8 eV ε₁ often grazes zero, so the plasmon can be many eV wide, and another zero could have counted. Its energy hasn't been tested against measurement."], "values": {"unscreened_plasma_energy_of_free_electrons_eV": 2.51, "least_unscreened_plasma_energy_over_polarisations_eV": 0.74, "polarisation_of_plasmon_and_onset": "across c", "lowest_plasmon_eV": 13.79, "interband_onset_eV": null, "reflectance_percent": {"450 nm": 40, "550 nm": 44, "633 nm": 41, "650 nm": 41}, "permittivity_at_633_nm": {"ε1": 11, "ε2": 13}, "interband_ε2": {"0.5 eV": 5.0, "0.75 eV": 4.1, "1 eV": 5.1, "1.25 eV": 7.2, "1.5 eV": 8.9, "2 eV": 13, "3 eV": 7.3, "5 eV": 4.0}, "colour_CIELAB": {"L*": 72, "a*": -5, "b*": 4, "C*": 6}, "sunlight_absorbed_by_an_opaque_piece_percent": 62, "daylight_through_a_10_nm_film_percent": 28, "width_of_hyperbolic_range_eV": 0.16, "absorption_of_a_small_sphere_in_water_um2_per_um3": {"400 to 700 nm": 16, "700 to 1350 nm": 3.7}, "mean_interband_ε2_from_800_to_2500_nm": 5.9}, "structure": {"cell": {"a": 3.83, "c": 14.629}, "sites": [["Cs", "2a", 0, 0, 0], ["Co", "2c", 0, 0.5, 0.25], ["Os", "2d", 0, 0.5, 0.75], ["P", "4e", 0, 0, 0.3334]], "relaxed_in": "r²SCAN", "starting_structure": "a calculated one from the Open Quantum Materials Database"}, "ground_state": {"method": "r²SCAN", "program": "dft", "energy_above_hull_meV_per_atom": 0, "magnetic_order": "none"}, "notes_on_the_results": {"notes": ["The free electrons' plasma energy is 2.51 eV (3.0 across c and 0.7 along c). The plasmon is given for light polarised across c, where the crystal conducts best. That polarisation's ε₁ first rises through zero at 0.72 eV, but with an ε₂ of 8.1 that is too damped to count as a plasmon. The lowest zero that is sharp, or has little loss, is the plasmon at 13.79 eV.", "Up to 8 eV, the mean ε₂ of the transitions between bands has local peaks of 17 at 2.3 eV and 6.8 at 6.8 eV. For light polarised across c, the ε₂ of the transitions between bands is already over 1 at 0.3 eV, the lowest energy that is looked at, so no onset is given. A clear window, in which it stays under 1 just above the plasmon, is looked for only where the plasmon lies under 5 eV.", "At 633 nm, by axis, ε is 12 + 15i across c and 7.0 + 8.9i along c. Depending on the polarisation, it reflects 44% across c and 34% along c, a contrast of 10 points.", "Between 0.5 and 5 eV, a small sphere of it in water absorbs with its most prominent peak at 3.04 eV, where its cross-section for each volume is 31 μm² per μm³ and ε is 0.08 + 8.3i for the polarisation that absorbs most. By 5 eV that cross-section has risen further, to 76. The sphere's plasmon needs ε₁ near −3.5 and a small ε₂.", "From 0.38 eV to 0.54 eV the crystal is hyperbolic: ε₁ is negative for one polarisation and positive for another, and in both larger in size than ε₂. The loss matters least at 0.49 eV, where ε is −18 + 14i across c and 4.9 + 3.5i along c. Its lower end is set by the positive ε₁, and just beyond it ε is 4.5 + 4.7i along c. Its upper end is set by the negative ε₁, and just beyond it ε is −12 + 12i across c."]}, "run_times": {"this_property": ["r²SCAN single point with independent-particle optics (5 atoms, 512 k-points, 70 bands, k·p interpolation between the k-points): 53 s on 4 vCPUs (Intel Xeon)."]}}